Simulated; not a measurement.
{"formula": "Zn3Co2Al4O12", "space_group": "C2/m", "property": "refractive index and optical absorption", "method": {"name": "r²SCAN+U by independent particles, moved to HSE06's gap, without excitons, local fields, phonons or spin–orbit coupling", "program": "dft"}, "notes": ["The onsets share the error of HSE06's gap. In our tests on eight compounds of Cr, Fe, Co or Ni without moments, HSE06's gap was always wider than the measured one, by 0.5 to 2.3 eV, about as much as it lay above plain r²SCAN's.", "Coordinates of k are in the reciprocal axes of the conventional cell.", "The remaining notes are on the crystal's structure and ground state.", "In a compound of low-spin Fe, Co or Ni without moments, the gap in r²SCAN+U can be too wide as well as too narrow."], "caution": "Some of these results are doubtful; see the notes after them.", "structure": {"cell": {"a": 18.954, "b": 5.699, "c": 8.071, "beta": 115.07}, "sites": [["Zn", "4i", 0.0837, 0, 0.7114], ["Zn", "4i", 0.2489, 0, 0.622], ["Zn", "4i", 0.4174, 0, 0.0456], ["Co", "2a", 0, 0, 0], ["Co", "2d", 0, 0.5, 0.5], ["Co", "4i", 0.3331, 0, 0.3334], ["Al", "4e", 0.25, 0.25, 0], ["Al", "4i", 0.1666, 0, 0.1664], ["Al", "8j", 0.0834, 0.2503, 0.3333], ["O", "4i", 0.0101, 0, 0.2481], ["O", "4i", 0.157, 0, 0.3928], ["O", "4i", 0.176, 0, 0.9399], ["O", "4i", 0.3233, 0, 0.0854], ["O", "4i", 0.343, 0, 0.5812], ["O", "4i", 0.4899, 0, 0.7274], ["O", "8j", 0.0842, 0.2234, 0.0986], ["O", "8j", 0.0834, 0.2762, 0.5679], ["O", "8j", 0.2489, 0.2234, 0.234]], "relaxed_in": "r²SCAN+U (U = 2.3 eV on Co)", "starting_structure": "a guess, made by putting other elements into another crystal's structure, and relaxing or resizing it with learned potentials"}, "values": {"refractive_index_at_long_wavelengths": 1.93, "electronic_permittivity": 3.71, "refractive_index_at_589_nm": 1.97, "refractive_index_at_589_nm_by_polarisation": {"along b": 1.94, "at 26° from c": 1.95, "at 51° from a": 2.0}, "birefringence_at_long_wavelengths": 0.056, "birefringence_at_589_nm": 0.063, "abbe_number": 31, "onset_of_direct_absorption_at_1_per_μm_eV": 4.6, "onset_above_band_gap_eV": 0.19, "onset_of_direct_absorption_at_10_per_μm_eV": 4.97, "direct_absorption_at_589_nm_per_μm": 0, "efficiency_of_an_ideal_solar_cell_0.5_μm_thick_by_direct_absorption_percent": 0.0}, "ground_state": {"method": "r²SCAN+U", "program": "dft", "energy_above_hull_meV_per_atom": 0, "magnetic_order": "none"}, "notes_on_the_results": {"notes": ["The shift to HSE06's gap, of 1.38 eV, is probably set by d or f levels. It would then be false for the other transitions, and this spectrum far from the real one.", "Every transition is moved up by 1.38 eV, which makes the least direct gap 4.42 eV, as in HSE06. That is also its band gap, to within 0.02 eV. The calculated cell is nearly 3 copies of a smaller one, whose bands it folds together, so the least direct gap here may be an indirect gap of that smaller cell.", "The transition across r²SCAN+U's least direct gap, at the zone-boundary point k = (1, 0, 0) in this cell's folded zone, is forbidden or nearly so: its Kane energy 2|p|²/m is under 0.01 eV. The first transition at that point whose mean Kane energy is 1 eV or more lies 0.85 eV higher.", "Some polarisation reaches 1 per μm at 4.54 eV, and at 4.69 eV all of them do, a spread of 0.15 eV. The first polarisation lies along b and the last at 14° from a, 90° apart.", "Up to 11 eV, the mean ε₂, smoothed by 0.1 eV, has peaks of 3.3 at 5.4 eV, 4.3 at 6.7 eV and 1.6 at 9.4 eV.", "If this gap lies between the filled and the empty d levels of Co, HSE06 may overstate it, since in pyrite it sets such levels over 1 eV farther apart than GW does (Zhang and Jiang, 2021, Front. Chem. 9, 747972). The onsets would then be too high, and the index too low."], "on_the_method": {"known_error": "In our test on pyrite, in which so large a shift was set by d levels, this method put the edge of absorption over 1 eV too high."}}, "run_times": {"this_property": ["HSE06 single point with band energies (42 atoms, 16 k-points, bands at 7 k-points): 54 s on 16 vCPUs (Intel Xeon).", "r²SCAN+U single point with independent-particle optics (42 atoms, 120 k-points, 60-point k-mesh for the optics, 273 bands, k·p interpolation between the k-points): 63 s on 16 vCPUs (Intel Xeon).", "r²SCAN+U single point with independent-particle optics (42 atoms, 120 k-points, 1 k-point for the optics, 79 empty bands): 30 s on 16 vCPUs (AMD EPYC).", "Together these used 39 vCPU-minutes."]}}